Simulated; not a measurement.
{"formula": "Na2BeSiO4", "space_group": "P2_1/c", "property": "point defect", "of": {"defect": "F on O's site", "site": ["O", "4e", 0.0605, 0.2354, 0.3756]}, "method": {"name": "HSE06 supercell at one k-point, with the atoms held where r²SCAN left them after a search in PBEsol, and corrected for its size", "program": "VASP 6.6.1, with our DFT code for the band gap and the permittivities, and pydefect 0.10.1 for the correction"}, "notes": ["Only the nearest neighbours are listed, so longer bonds may be left out.", "The remaining notes are on the crystal's structure and ground state.", "The gap in r²SCAN is typically 20 to 30% too narrow, by our tests."], "caution": "Some of these results are doubtful; see the notes after them.", "values": {"host_band_gap_eV": 6.53, "stable_charges": [1, -1], "transition_levels": [{"charges": "+1/-1", "above_valence_band_eV": 5.6, "below_conduction_band_eV": 0.93}]}, "structure": {"cell": {"a": 7.023, "b": 4.938, "c": 9.896, "beta": 90.03}, "sites": [["Na", "4e", 0.0015, 0.2097, 0.1102], ["Na", "4e", 0.2642, 0.6837, 0.1397], ["Be", "4e", 0.499, 0.6582, 0.412], ["Si", "4e", 0.278, 0.156, 0.3419], ["O", "4e", 0.0605, 0.2354, 0.3756], ["O", "4e", 0.3143, 0.6635, 0.8787], ["O", "4e", 0.3174, 0.207, 0.1807], ["O", "4e", 0.4385, 0.168, 0.9254]], "relaxed_in": "r²SCAN", "starting_structure": "a calculated one from the Materials Project"}, "ground_state": {"method": "r²SCAN", "program": "our DFT code", "energy_above_hull_meV_per_atom": 0, "magnetic_order": "none"}, "notes_on_the_results": {"notes": ["Charges from +1 to −1 were calculated, in a supercell of 128 atoms whose images lie 12.1 Å apart. There, at one mean-value k-point, away from Γ, VASP relaxed 13 defect structures with PBEsol, and then, with r²SCAN, the best at each charge that the defect held. A relaxation stops, often at its first step in the second functional, once it is predicted to gain under 4 meV more in the first or 8 meV in the second, and that gain is counted. One that runs out of steps may have up to 50 meV left. The size correction (after Kumagai and Oba) uses a static permittivity of 4.8 to 7.7 by axis. Of three sites it is on the one that is lowest at a charge of +1, by 0.49 and 0.68 eV in PBEsol. Its other charges were started only there, and on another site its levels may differ. Of the four sites that O has, only three were calculated.", "VASP then ran HSE06 on three of the defect's structures and on the perfect cell, with the atoms held. Those are the states that were stable in r²SCAN or might become so, and the hybrid hasn't tested any other charge. The valence-band top is the perfect cell's highest level, moved by r²SCAN's step from its k-point to the true top, and the gap of 6.5 eV is HSE06's by our DFT code.", "As the Fermi level rises through the gap, the defect's charge goes from +1 to −1. (+1/−1) lies 5.60 eV above the valence-band top and 0.93 eV below the conduction-band bottom. It takes more than one electron at once (negative U), and there the charge 0 lies 0.32 eV higher.", "Counting from the valence-band top, the study from r²SCAN's energies, in the same gap, has (+1/0) at 4.73 eV; (0/−1) unsettled at 6.36 eV. That study's energy at a charge of 0 isn't plain r²SCAN's, whose self-interaction tends to spread a carrier. The trapped electron's energy is taken from its orbital, as calculated in the same structure without that carrier. Not all of that study's levels are settled.", "At a charge of +1, it has 1 Si at 1.69 Å and 2 Na at 2.51 to 2.55 Å, where O had 1 Si at 1.61 Å and 3 Na at 2.30 to 2.39 Å (of which 1 Na is now 2.59 Å away). At a charge of −1, it has 3 Na at 2.07 to 2.13 Å and 1 Si at 2.44 Å, where O had 1 Si at 1.61 Å and 3 Na at 2.30 to 2.39 Å (of which 1 Na is now 3.19 Å away and 1 Si is now 2.69 Å away), and lies 1.5 Å off the site.", "With self-interaction taken out, the study in r²SCAN traps an electron 1.80 eV from the conduction-band bottom, at a charge of 0. Methods can differ by half an eV or more on such a carrier, even on one structure.", "HSE06 often makes so wide a gap too narrow, by a few tenths of an eV or, in the widest, by over 2 eV, so levels may lie further from one edge or both than is given, and one just inside the true gap may be missed."], "on_the_method": {"known_error": "Twenty donors' levels were 0.13 eV from measured ones on average, but the eight deeper than 0.1 eV were 0.3 off and the worst 1.2."}}, "run_times": {"this_property": ["Our DFT code, r²SCAN single point (32 atoms, 32 k-points): 15 s on 4 vCPUs (Intel Xeon 6975P-C).", "Our DFT code, HSE06 single point with band energies (32 atoms, 18 k-points, bands at 1 k-point): 2.2 min on 16 vCPUs (Intel Xeon).", "Our DFT code, r²SCAN single point with band energies (32 atoms, 72 k-points, bands at 4 k-points): 41 s on 4 vCPUs (Intel Xeon Platinum 8488C).", "Our DFT code, r²SCAN DFPT Γ-point phonons, permittivity and Born charges with their ground state (32 atoms, 32 k-points, further k-points of its own for the field's response): 40 s on 16 vCPUs (AMD EPYC).", "pydefect, finite-size charge corrections, 22 runs: 2 to 3 s each on 4 vCPUs, summing to 46 s.", "Its runs, timed or not, include those on the perfect crystal, and the semilocal search for the defect's structures."]}}